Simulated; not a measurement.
{"material": "amorphous Mo₅₇W₄₃", "family": "amorphous metals", "design": {"base": "W", "second": "Mo", "second_percent": 57, "third": null, "third_percent": 0, "fourth": null, "fourth_percent": 0}, "nominal_atomic_percent": {"Mo": 57.0, "W": 43.0}, "method": "One cell of this glass, which learned potentials quenched from the melt and DFT then relaxed. One cell's values scatter about the glass's. So fast a quench leaves more disorder than a real glass has, and the composition may really crystallise or unmix. VASP then calculated the cells in r²SCAN at one k-point, without spin. A cell counts as relaxed if no force is over 0.15 eV/Å. For the moduli, our DFT code relaxed the atoms of this cell further, to a tolerance of 0.01 eV/Å, in r²SCAN at one k-point, at VASP's volume and with spin treated as in VASP. No atom moved by more than 0.02 Å. Our DFT code then relaxed the atoms again under each of six strains, at ±1%. A cell gives no moduli if an atom then moves by over 0.15 Å. One k-point is coarse for a metal, so a finer mesh could move the moduli either way. The moduli are Voigt's averages, an upper bound. Neighbours are counted within the mean of their solid-angle shells, and their means are over the atoms. The mean bond length averages each kind of bond's median. The formation energy is from the elements' crystals and molecules, whose runs had their own cutoff and k-meshes, with no correction.", "check_against_measurements": {"summary": "Against measurements on amorphous metals, this method's mean error, and its root-mean-square error in a change, were: density 3% high and 9% (31 cases); Young's modulus 9% low and 17% (58 cases, and 2 with no value). Over amorphous materials of all sorts, they were 1% high and 2% for 50 bond lengths, and 1% high and 13% for 53 coordination numbers. No formation energy or thermal conductivity was compared. Magnetisations were compared almost only for alloys rich in Fe, Co and Ni. The spins start parallel, so a dilute alloy can keep a moment here and really be no ferromagnet, as Co₄₅Y₅₅ did, with 0.12 T. Moduli for which DFT relaxed the atoms under strain, as here, weren't compared with measurements. In those that were, a learned potential proposed how the atoms shift, which relaxes them less fully, and so gives stiffer values. So this record's method is probably further below measured moduli, on average, than that comparison shows.", "properties": {"density": {"bar": "missed, with an error in a change of 9%, against a bar of 5.5% and 80% for predicting no change", "least_change_taken_as_resolved": "10%"}, "Young's modulus": {"bar": "unchecked", "least_change_taken_as_resolved": "22%"}}}, "atoms_in_the_cell": {"Mo": 57, "W": 43}, "density_g_per_cm3": 13.687, "youngs_modulus_gpa": 180.195, "mean_coordination": 13.0, "mean_bond_length_angstrom": 2.893, "formation_energy_ev_per_atom": 0.331, "bulk_modulus_gpa": 261.518, "shear_modulus_gpa": 65.045, "failures": [], "structure_from_the_learned_potential": {"cubic_cell_side_angstrom": 11.747, "positions_angstrom": {"Mo": [[7.953, 2.159, 3.02], [0.716, 7.829, 4.026], [6.301, 3.429, 4.729], [5.959, 6.412, 3.912], [4.576, 9.273, 0.918], [4.104, 10.76, 5.085], [0.618, 2.31, 5.013], [4.213, 7.207, 8.205], [7.176, 8.064, 2.057], [7.126, 2.194, 0.332], [10.656, 0.526, 8.997], [3.861, 11.666, 2.422], [6.806, 6.196, 8.227], [6.402, 8.678, 8.691], [8.745, 5.387, 3.228], [2.753, 3.574, 10.168], [5.822, 2.204, 9.696], [8.553, 6.672, 0.52], [3.837, 1.896, 4.622], [3.661, 7.971, 5.175], [6.02, 11.159, 9.09], [1.605, 10.901, 8.93], [9.535, 0.326, 1.711], [10.342, 1.813, 11.528], [5.297, 2.13, 2.122], [0.488, 3.383, 0.396], [1.312, 2.197, 7.888], [3.316, 6.654, 10.829], [4.718, 5.309, 6.202], [5.903, 6.901, 11.114], [11.085, 5.536, 1.355], [2.77, 6.148, 3.707], [2.401, 11.143, 0.087], [0.625, 0.735, 1.723], [5.438, 0.949, 6.848], [8.657, 10.083, 9.092], [10.356, 6.291, 5.469], [0.222, 5.041, 3.74], [0.925, 5.883, 10.645], [10.906, 7.864, 11.278], [4.846, 4.279, 0.104], [2.524, 3.957, 5.527], [0.14, 11.582, 6.595], [11.143, 10.901, 11.094], [7.976, 1.306, 5.588], [6.909, 10.43, 6.317], [4.064, 2.936, 7.524], [11.179, 10.139, 4.013], [2.608, 9.394, 2.934], [8.785, 2.761, 9.653], [1.607, 6.531, 6.242], [7.362, 4.72, 10.453], [10.232, 7.655, 2.601], [2.111, 2.67, 2.749], [9.505, 10.773, 6.432], [2.218, 5.117, 8.244], [5.19, 0.083, 11.56]], "W": [[10.751, 2.933, 2.73], [2.704, 0.571, 6.644], [1.765, 8.071, 8.472], [8.335, 8.189, 4.606], [8.343, 10.725, 3.715], [11.245, 6.533, 8.369], [4.086, 9.984, 7.562], [4.045, 9.475, 10.101], [8.741, 7.419, 9.779], [11.228, 8.59, 6.33], [6.064, 0.413, 4.114], [6.682, 4.905, 1.702], [3.594, 0.716, 9.371], [8.177, 0.167, 10.855], [1.105, 1.308, 10.536], [0.216, 9.749, 1.592], [1.581, 11.738, 4.067], [9.062, 3.774, 0.904], [3.207, 1.968, 0.417], [7.074, 3.45, 7.461], [8.78, 7.959, 7.226], [2.416, 4.934, 1.097], [10.105, 5.134, 10.597], [6.824, 9.417, 11.215], [11.133, 9.361, 8.783], [10.34, 0.845, 4.4], [6.064, 7.982, 6.173], [11.729, 4.377, 6.648], [6.796, 11.197, 1.662], [9.239, 4.968, 7.906], [1.824, 9.649, 5.978], [1.557, 8.863, 10.984], [4.897, 4.813, 9.155], [9.468, 3.664, 5.097], [1.316, 7.291, 1.482], [9.193, 9.576, 0.731], [10.115, 2.134, 7.079], [11.562, 3.519, 9.294], [7.967, 0.79, 8.128], [5.615, 9.327, 3.563], [7.632, 5.688, 5.725], [4.274, 4.274, 3.105], [4.435, 6.827, 1.767]]}}, "structure_relaxed_by_dft": {"cubic_cell_side_angstrom": 11.751, "positions_angstrom": {"Mo": [[7.973, 2.189, 3.021], [0.567, 7.791, 3.907], [6.085, 3.414, 4.881], [5.934, 6.359, 3.874], [4.546, 9.281, 0.922], [4.104, 10.694, 5.081], [0.617, 2.295, 5.094], [4.223, 7.173, 8.163], [7.2, 8.129, 2.044], [7.171, 2.233, 0.377], [10.667, 0.529, 9.0], [3.797, 11.654, 2.438], [6.796, 6.188, 8.246], [6.395, 8.67, 8.69], [8.77, 5.364, 3.234], [2.766, 3.514, 10.124], [5.846, 2.146, 9.695], [8.629, 6.688, 0.522], [3.786, 1.846, 4.583], [3.61, 7.796, 4.988], [6.037, 11.154, 9.087], [1.599, 10.931, 8.917], [9.509, 0.368, 1.751], [10.344, 1.859, 11.554], [5.31, 2.098, 2.153], [0.496, 3.469, 0.38], [1.324, 2.15, 7.884], [3.384, 6.725, 10.76], [4.784, 5.287, 6.298], [5.973, 6.878, 11.189], [11.316, 5.685, 1.546], [2.424, 6.054, 3.45], [2.418, 11.134, 0.106], [0.595, 0.848, 1.706], [5.424, 0.897, 6.84], [8.641, 10.064, 9.132], [10.286, 6.341, 5.514], [0.082, 4.943, 4.065], [0.985, 5.915, 10.598], [10.932, 7.902, 11.353], [4.946, 4.272, 0.083], [2.605, 4.063, 5.513], [0.126, 11.553, 6.612], [11.159, 10.967, 11.152], [7.99, 1.289, 5.587], [6.887, 10.448, 6.263], [4.033, 2.894, 7.462], [11.223, 10.146, 3.976], [2.617, 9.342, 3.032], [8.758, 2.779, 9.697], [1.549, 6.491, 6.2], [7.401, 4.752, 10.493], [10.082, 7.772, 2.566], [2.113, 2.78, 2.759], [9.503, 10.671, 6.466], [2.194, 5.079, 8.259], [5.221, 0.114, 11.594]], "W": [[10.764, 2.947, 2.748], [2.702, 0.493, 6.646], [1.79, 8.082, 8.363], [8.232, 8.153, 4.587], [8.392, 10.691, 3.721], [11.227, 6.532, 8.355], [4.051, 9.947, 7.555], [4.027, 9.481, 10.085], [8.783, 7.424, 9.772], [11.272, 8.593, 6.301], [6.059, 0.391, 4.122], [6.736, 4.902, 1.743], [3.615, 0.68, 9.403], [8.173, 0.211, 10.875], [1.106, 1.319, 10.541], [0.32, 9.846, 1.541], [1.582, 0.022, 4.051], [9.145, 3.86, 0.941], [3.201, 1.98, 0.45], [7.086, 3.401, 7.481], [8.761, 7.93, 7.209], [2.502, 4.887, 0.933], [10.196, 5.193, 10.676], [6.779, 9.406, 11.214], [11.12, 9.315, 8.82], [10.401, 0.81, 4.4], [6.013, 7.987, 6.162], [11.714, 4.35, 6.706], [6.804, 11.187, 1.68], [9.207, 4.953, 7.9], [1.83, 9.571, 5.934], [1.495, 8.888, 10.854], [4.877, 4.773, 9.176], [9.416, 3.628, 5.131], [1.61, 7.455, 1.258], [9.173, 9.659, 0.693], [10.101, 2.137, 7.112], [11.556, 3.535, 9.3], [8.008, 0.758, 8.12], [5.598, 9.287, 3.555], [7.578, 5.661, 5.691], [4.277, 4.316, 3.08], [4.415, 6.863, 1.772]]}}, "run_times": ["tight r²SCAN relaxation in our DFT code, 6 runs (100 atoms): 33 to 83 s each on 16 vCPUs (AMD EPYC, Intel Xeon).", "r²SCAN relaxations in our DFT code at a strain of each sign, 22 runs (100 atoms): 78 to 288 s each on 16 vCPUs (AMD EPYC, Intel Xeon)."]}